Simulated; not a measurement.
{"formula": "Pb2As2Po5", "space_group": "P-3m1", "property": "relaxed structure and formation energy", "method": {"name": "r²SCAN+rVV10", "program": "dft", "known_error": "On layered crystals in our tests, it missed measured formation enthalpies by 0.08 eV per atom and volumes by 1.9% on average."}, "notes": ["The hull is built from a list of measured and predicted phases of these elements, in the same method. Most of those were relaxed by a learned potential and then loosely by DFT, which in a few left the potential's cell as it was.", "Without spin–orbit coupling, which lowers free atoms of Tl, Pb, Bi and Po, the cohesive energy is too high.", "The density takes Po's mass number as 209.", "A label such as Po1 counts that element's sites, in the structure's order.", "Our list of phases has no other structure of this formula, so none was compared.", "Nearly all the compounds of Po from which the hull is built are copies of like elements' compounds, so a missing competing phase is likelier than usual.", "Polonium has no stable isotope, so this crystal is radioactive."], "caution": "Some of these results are doubtful; see the notes after them.", "structure": {"cell": {"a": 4.391, "c": 17.511}, "sites": [["Pb", "2d", "1/3", "2/3", 0.1184], ["As", "2c", 0, 0, 0.3396], ["Po", "1a", 0, 0, 0], ["Po", "2d", "1/3", "2/3", 0.426], ["Po", "2d", "1/3", "2/3", 0.7639]], "relaxed_in": "r²SCAN+rVV10", "before_relaxation": {"source": "a guess, made by putting other elements into a structure that a learned potential had relaxed, and scaling its cell", "space_group": "P-3m1", "cell": {"a": 4.549, "c": 18.321}, "sites": [["Pb", "2d", "1/3", "2/3", 0.1097], ["As", "2c", 0, 0, 0.3234], ["Po", "1a", 0, 0, 0], ["Po", "2d", "1/3", "2/3", 0.4114], ["Po", "2d", "1/3", "2/3", 0.783]]}}, "values": {"formation_energy_eV_per_atom": -0.071, "energy_above_hull_meV_per_atom": 85, "cohesive_energy_eV_per_atom": 2.8, "band_gap_eV": 0.0, "states_at_fermi_level_per_eV_per_atom": 0.005, "unenhanced_sommerfeld_coefficient_mJ_per_K2_per_mol_of_atoms": 0.011, "density_g_per_cm3": 9.14, "volume_Å3_per_atom": 32.48, "magnetic_order": "none", "formation_energy_with_spin_orbit_eV_per_atom": -0.01, "band_gap_with_spin_orbit_eV": 0.0, "states_at_fermi_level_with_spin_orbit_per_eV_per_atom": 0.05, "dimensions_of_bonding": 2, "is_polar": false, "nearest_neighbours_Å": {"As–Po": 2.95, "Pb–Po": 3.27}, "neighbours": {"Pb": "6 Po at 3.27 Å [octahedron, angles 84 to 96°]", "As": "6 Po (3 at 2.95 and 3 at 3.12 Å) [AsPo₆ octahedron, angles 87 to 96°]", "Po1": "6 Pb at 3.27 Å [octahedron, angles 84 to 96°]", "Po2": "3 As at 2.95 Å and 3 Po at 3.63 Å", "Po3": "3 As at 3.12 Å and 3 Pb at 3.27 Å"}, "lowest_mixture_of_other_formulas": [{"formula": "PbPo", "space_group": "Fm-3m", "share_of_atoms": 0.444, "formation_energy_eV_per_atom": -0.334}, {"formula": "Po", "space_group": "P3_221", "share_of_atoms": 0.333, "formation_energy_eV_per_atom": -0.024, "lies_below_the_elements_reference": true, "structure_is_by_analogy": true}, {"formula": "As", "share_of_atoms": 0.222}], "energy_above_that_mixture_meV_per_atom": 85}, "notes_on_the_results": {"notes": ["DFT reaches this structure both by itself and after a learned potential has taken the relaxation's first steps. No distortion of lower symmetry was looked for, except any that an order of spins or orbitals brings, so the crystal may be unstable against one.", "The values with spin–orbit coupling rest on a further run, with no atom moved. All the others leave it out. In our tests on four compounds of Pb, formation energies lay 0.12 eV per atom below measured enthalpies on average without the coupling, and 0.03 below with it. The coupling's change in the states at the Fermi level is only rough, above all near a band's edge, since its tetrahedra aren't corrected for the bands' curvature. The states vary steeply with energy near the Fermi level, so their average can be far from the density at that level itself.", "The states at the Fermi level are averaged over about 0.1 eV. The mesh of k-points doesn't resolve so few, so they and the Sommerfeld coefficient are only rough.", "Through their 3 As, Po2 and Po3 each share edges with 3 Po, and corners with 9 Po (Po–As–Po 90 to 175°). That count leaves out Pb.", "The strongest bonds, judged by their lengths, form layers, and the shortest contact between those is Po–Po at 3.63 Å.", "The formation energy is relative to fcc Pb, grey As and simple cubic Po.", "The relaxed crystal is itself among the listed phases, one built by analogy with a form of Ge₂As₂Te₅.", "No moments survive from a start with parallel spins.", "It has no gap, as the valence and conduction bands overlap, by at least 0.06 eV.", "With spin–orbit coupling it has no gap, as the valence and conduction bands overlap by at least 0.19 eV. Without it there is none, as they overlap by at least 0.06 eV. The two overlaps come from different k-points, so a change in them needn't all be the coupling's.", "Its bands, in r²SCAN+rVV10, touch or overlap only slightly, and that functional can close a real gap."]}, "run_times": {"relaxation_and_ground_state": ["The learned potential PET-MAD, first guess at the structure, which DFT may not use (9 atoms): 16 s on 4 vCPUs (AMD EPYC).", "r²SCAN+rVV10 single point, 4 runs (9 atoms): from 34 s (144 k-points, light settings) to 73 s (144 k-points, spin-polarised, light settings) on 4 vCPUs (Intel Xeon), summing to 3.7 min.", "r²SCAN+rVV10 relaxation, 4 runs (9 atoms): from 46 s (363 k-points, 4 steps) to 2.7 min (98 k-points, 18 steps) on 16 vCPUs (Intel Xeon), summing to 6.0 min.", "r²SCAN+rVV10 relaxation (9 atoms, 36 k-points, 8 steps): 3.4 min on 4 vCPUs (Intel Xeon).", "r²SCAN+rVV10 single point with band energies, 3 runs (9 atoms, 225 k-points): from 24 s (bands at 34 k-points) to 64 s (bands at 309 k-points) on 16 vCPUs (Intel Xeon), summing to 2.2 min.", "r²SCAN+rVV10 single point with band energies (9 atoms, 225 k-points, bands at 12 k-points): 51 s on 4 vCPUs (Intel Xeon).", "r²SCAN+rVV10 single point with density of states (9 atoms, 98 k-points, 784-point k-mesh for the density of states): 20 s on 16 vCPUs (Intel Xeon).", "r²SCAN+rVV10+SOC single point with density of states (9 atoms, 98 k-points, 784-point k-mesh for the density of states): 3.8 min on 16 vCPUs (Intel Xeon).", "r²SCAN+rVV10+SOC single point with band energies (9 atoms, 98 k-points, bands at 9 k-points): 1.7 min on 16 vCPUs (Intel Xeon).", "Together these used 4.3 vCPU-hours."]}}